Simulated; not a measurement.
{"fragment": "Cl", "formula": "Cl", "covered_by": "P*, 16 in the cell, or 10.2 a nm²", "face": "IrSi(011)", "about": "Part of a network of reactions for the thermal atomic layer deposition of IrSi on itself. The slab was cut from the crystal at rev-vdW-DF2's lattice (a = 5.556, b = 3.295, c = 6.265 Å), and is 7.4 Å thick, with its lowest 50% of atoms held and Si outermost. In rev-vdW-DF2 it had the lowest surface energy, by only 1 to 3%, of 38 endings of 9 low-index faces that aren't polar, each in its smallest cell, at chemical potentials midway between those of the film's equilibria with its two neighbouring solids. In rev-vdW-DF2's tests of this slab with Cl, CO and an adatom, a finer k-mesh than the energies' moved an energy of adsorption by up to 0.03 eV (1.6%), and more held layers by 0.07 eV (4.1%), where the percentages are of those energies' mean size.", "method": "Plane-wave PAW DFT in our DFT code. rev-vdW-DF2 made the structures and vibrations, from starts that learned potentials proposed, and r²SCAN+rVV10, optB88-vdW and RPBE are single points on those structures. optB88-vdW is close kin to rev-vdW-DF2, so their agreement shows little. RPBE has no dispersion, so it binds large fragments too weakly, to the slab and to each other. A star marks what is adsorbed. Energies are electronic, with no zero-point energy unless they say so. PET-MAD ran with D3 dispersion. The slab is Ir48Si48, with its lowest 48 atoms held, in a cell of 1.57 nm² by 25 Å, with a dipole correction. Its k-mesh is 2×2 shifted for structures and 2×2 shifted for energies, which are extrapolated from a Gaussian smearing of 0.2 eV. Each energy had a search for lower electronic states. rev-vdW-DF2's also tested for a magnet, and the other methods have spin only where it found one. In a bond or a structure the slab's atoms are marked (s) and the layer's (l), and z is from the slab's highest atom under the layer alone. Atoms count as bonded within 1.22 times the sum of their covalent radii plus 0.1 Å, and hollows of different stacking aren't told apart. Wavenumbers are with the slab held still, so by the reduced mass the stretch of a bond to one of its atoms is too low, by up to about half where that atom is much the lighter. The layer is held still too, so the stretch of a heavy atom's bond to one of its light atoms can be several times too low. The layer serves as the surface. Its atoms stay near their places in the lowest arrangement found in which all touch the slab, and none of the slab's moves by over about 1.8 Å. Each energy is taken against that layer alone. Whatever the equation names is added to the whole layer. Whether such a layer would form, or last at a process's temperature, isn't tested here.", "the_layer_alone_in_rev-vdW-DF2": {"copies_by_their_bonds": {"P to 2 Ir": 8, "P to 1 Si": 8}, "contacts_of_bonding_length_between_copies": {"P–P": 16}}, "known_errors": ["Against 9 binding energies of H, O and small molecules on Ru, Rh and Ir, derived from measurements, the mean absolute error was 0.33 eV (29% of the mean size) in rev-vdW-DF2, 0.49 (43%) in r²SCAN+rVV10, 0.33 (29%) in optB88-vdW and 0.29 (25%) in RPBE. In rev-vdW-DF2, all of them were too strong. RPBE's error is mostly that of NH₃ and two alkanes, which it binds too weakly or not at all. In rev-vdW-DF2, 7 differences between them of over 0.2 eV (0.61 on average) were 25% off, and 100% had the right sign. So rev-vdW-DF2 missed our pass mark (0.2 eV and 25%, with differences under 50% off and 85% right in sign). Trends between faces are barely tested. No measured case had a halogen, a precursor or a large ligand, or was on Mo or a compound.", "That check is of clean faces. Among spectators only two values were checked, water's binding among O on Ru and CO's barrier to burning among O on Rh (with 0.44 of a layer, against the measured 0.5), and the mean absolute error was 0.18 eV (20% of the mean size) in rev-vdW-DF2, 0.33 (37%) in r²SCAN+rVV10, 0.18 (21%) in optB88-vdW and 0.27 (30%) in RPBE. These are too few for a pass.", "A lower arrangement may exist. A fragment that is no step's reactant has seldom had such a start.", "Of 161 random states and tops on covered faces, a search twice as long from another seed found one lower by over 0.1 eV for 29 (18%), by 1.12 eV at most, and only a higher one for 25. It found one for 1 of the 2 that had none.", "In 14 random cases with no spin in the narrower cells, VASP's r²SCAN+rVV10 gave the saddles' heights over their two ends within 0.008 eV of this program's on average (1.0% of their mean size), and 0.04 eV at worst."], "search": "The learned potential PET-MAD relaxed 32 starts. Another learned potential relaxed the lowest again, with more starts. DFT relaxed 3 of the proposed structures.", "reaction": "Cl(g) → Cl*", "its_energy_eV": {"covered": {"rev-vdW-DF2": -2.63, "r²SCAN+rVV10": -2.6, "optB88-vdW": -2.59, "RPBE": -2.18, "range": "0.45 eV, 18% of their mean size (0.04 eV without RPBE)", "signs": "agree"}, "clean": {"rev-vdW-DF2": -3.65, "r²SCAN+rVV10": -3.8, "optB88-vdW": -3.61, "RPBE": -3.3}}, "rise_from_the_clean_face_eV": {"rev-vdW-DF2": 1.02, "r²SCAN+rVV10": 1.2, "optB88-vdW": 1.02, "RPBE": 1.11, "range": "0.18 eV, 17% of their mean size (0.18 eV without RPBE)", "signs": "agree"}, "in_rev-vdW-DF2": {"bonded": "Cl to 1 P", "bonded_on_the_clean_face": "Cl to 1 Si", "bonds_to_the_slab_Å": {"Cl1–P(l)": [2.12]}, "bader_charge_e": -0.5, "work_function_eV": {"the_layer_alone": 4.91, "with_it": 5.07}, "wavenumbers_cm-1": "69 90 285", "structure_Å": "Cl1 0.00 0.00 3.59; P(l) -0.42 -1.33 2.00"}, "doubts": ["Some of these results are doubtful; see the notes after them."], "notes_on_the_results": {"doubts": ["Cl* moves an atom of the slab or the layer by 1.31 Å, so it doesn't simply lie on the face as that was cut.", "In rev-vdW-DF2 2 of 3 starts of Cl* didn't stay as they were. The lowest of those moved an atom of the surface by 1.6 Å, 0.61 eV below the given state, which may be short-lived."]}, "run_times": ["a search for a fragment's layers with the learned potential PET-MAD (124 atoms): 3,946 s on 16 vCPUs (AMD EPYC).", "anneals by molecular dynamics, and relaxations with a learned potential, and not DFT (112 atoms): 99 s on one shared H100.", "relaxations with a learned potential, and not DFT, 2 runs (112 to 113 atoms): 1 to 5 s each on one shared H100.", "rev-vdW-DF2 relaxation of a slab in our DFT code, 8 runs (112 to 113 atoms): 111 to 268 s each on 16 vCPUs (AMD EPYC, Intel Xeon).", "rev-vdW-DF2 single point on a slab in our DFT code, with a search for lower electronic states, 4 runs (112 to 113 atoms): 65 to 525 s each on 16 vCPUs (AMD EPYC, Intel Xeon).", "a search for a fragment's poses with the learned potential PET-MAD (113 atoms): 91 s on 16 vCPUs (Intel Xeon).", "r²SCAN+rVV10 single point on a slab in our DFT code, with a search for lower electronic states, 2 runs (112 to 113 atoms): 156 to 183 s each on 16 vCPUs (AMD EPYC, Intel Xeon).", "optB88-vdW single point on a slab in our DFT code, with a search for lower electronic states, 2 runs (112 to 113 atoms): 46 to 65 s each on 16 vCPUs (AMD EPYC).", "RPBE single point on a slab in our DFT code, with a search for lower electronic states, 2 runs (112 to 113 atoms): 37 to 42 s each on 16 vCPUs (AMD EPYC, Intel Xeon).", "rev-vdW-DF2 force constants of an adsorbate by finite differences in our DFT code (113 atoms): 349 s on 16 vCPUs (Intel Xeon)."]}